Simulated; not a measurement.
{"material": "amorphous SiO₂/largely crystalline HfO₂ with an oxide layer of 75% B and 25% Ag", "family": "dipole layers between amorphous silica and largely crystalline hafnia", "design": {"dopant": "Ag", "codopant": "B", "share": 75}, "added_cations_1e14_per_cm2": {"Ag": 1.81, "B": 5.44}, "method": "Learned potentials made this structure. NEP89 quenched the two films, and PET-MAD relaxed them, and then, with every mass set to 25 u, melted the middle of the stack at 5000 K, held it at 3200 K for 4.5 ps, cooled it to 1400 K in 9 ps and then to 100 K, and relaxed it. r²SCAN at 500 eV (PAW, Γ point, dipole correction) then relaxed it for up to 12 steps, towards 0.12 eV/Å. Atoms tagged 0 stayed where the potentials put them, and those tagged 2 moved as one body. The undoped stacks' and crystalline oxides' values were calculated beforehand in the DFT code, with the same PAW files. A threshold shift is the vacuum step of a blank, which is the same stack with a layer of HfO₂, less this stack's.", "check_against_measurements": "This method missed its check: for six elements, differences between mean shifts were 0.32 V off, where 0.25 was allowed and predicting no change gives 0.44. That supports a large change's direction, and not its size. The other quantities are unchecked. No measured shift was compared for Ag. No measured shift was compared for B.", "limits": "There is no silicon channel, gate metal or fixed charge, and the layer was put at the interface by hand. The potentials have no explicit long-range electrostatics. PET-MAD's energies favour large dipoles more than r²SCAN's do, so it probably exaggerates differences between layers. The slab's free faces can set its gap. The melt's height is fixed by an assumed volume for each oxide, which the added thickness mostly repeats.", "note": "This is one small glass. Its step scatters from glass to glass by 0.6 to 1.2 V, depending on the layer, so only the mean of many is a prediction. A state's shares are as the DFT code divides it among the atoms, and another division would give other shares.", "zero_of_the_shifts": "The blank only adds HfO₂ to HfO₂, which should shift nothing, yet its vacuum step lies 0.26 ± 0.05 V from that of the stack with no layer, for an unknown cause. So the zero of these shifts is unsure by about that much, and those from the blank were mostly more negative than the measured ones.", "threshold_shift_of_all_cells_V": {"mean": -0.613, "standard_error": 0.095, "cells": 127, "mean_from_the_stack_with_no_layer": -0.352}, "r2SCAN": {"vacuum_step_hafnia_less_silica_eV": -0.073, "slab_gap_eV": 3.549, "highest_filled_state_shares": {"O": 0.42, "Si": 0.0, "Hf": 0.03, "B": 0.0, "Ag": 0.55}, "lowest_empty_state_shares": {"O": 0.54, "Si": 0.1, "Hf": 0.02, "B": 0.03, "Ag": 0.31}, "threshold_shift_V": -1.833, "largest_force_left_eV_per_angstrom": 0.107, "dopants": {"Ag": {"effective_coordination_number": 2.88, "oxygen_bond_angstrom": 2.304, "share_of_its_oxygens_on_Si": 0.29, "share_of_its_oxygens_on_Hf": 0.71}, "B": {"effective_coordination_number": 2.97, "oxygen_bond_angstrom": 1.37, "share_of_its_oxygens_on_Si": 0.38, "share_of_its_oxygens_on_Hf": 0.5}}, "Si_O_Si_bridges": 44, "oxygens_on_one_Si": 8, "O_O_bonds": 0}, "structure_from_the_learned_potentials": {"cell_angstrom": [10.5, 10.5, 29.0], "elements": "O O O O O Si O Si O O O O Si O Si O Si O Si O O O O Si O Si Si Si O Si O O O Si O Si Si O Si Si O O Si O O Si O Si O O O O O O O Si Si O O O O Si O O O O O O Si O O Si O Hf O O O O Hf Hf O O Hf O O Hf O O Hf O Hf O O O O O Hf O Hf O O O O O O O Hf O O O Hf Hf Hf O O Hf O Hf Hf O O O Hf Hf Hf O O O O O O Hf Hf Hf O O Hf O O O O O O Hf B B O O Ag O B B O B O B O O O O O Ag", "tags": "000101110101011001100000000101101110000000101101110011000101111110111101122221211211221121212222121122221221211221121212221111222112111211111212111111111111111111", "positions_angstrom": [[1.98, 3.914, 8.193], [7.871, 2.614, 8.31], [5.545, 5.747, 6.815], [5.548, 8.581, 10.766], [4.013, 0.08, 6.234], [2.433, 1.926, 11.591], [5.282, 3.599, 15.168], [0.662, 4.332, 11.92], [9.98, 6.447, 5.433], [6.701, 0.518, 12.199], [4.756, 4.007, 8.582], [8.778, 7.05, 14.192], [0.583, 4.335, 8.922], [7.254, 10.086, 9.729], [8.359, 7.873, 12.871], [0.914, 9.46, 9.172], [7.845, 2.907, 6.696], [0.988, 2.71, 11.813], [2.323, 10.068, 9.671], [8.814, 4.104, 6.174], [8.344, 1.584, 5.86], [6.611, 7.559, 8.492], [1.002, 4.284, 5.779], [5.262, 9.753, 6.851], [1.362, 9.98, 6.658], [8.335, 0.04, 6.382], [10.143, 5.045, 6.273], [5.358, 5.337, 11.927], [5.351, 8.254, 6.227], [4.451, 4.957, 14.907], [6.965, 5.546, 12.167], [2.798, 0.661, 8.486], [9.602, 4.574, 12.326], [6.952, 0.924, 10.63], [3.922, 10.149, 13.155], [9.176, 7.733, 6.071], [5.084, 4.227, 7.013], [10.095, 8.07, 7.368], [2.203, 3.553, 6.605], [0.196, 9.522, 7.723], [6.27, 3.27, 6.445], [4.989, 9.603, 8.438], [7.189, 9.926, 13.284], [9.394, 0.018, 7.638], [5.697, 1.728, 9.959], [4.773, 3.092, 9.962], [2.123, 1.965, 6.3], [4.122, 7.88, 11.065], [8.294, 1.884, 10.695], [5.379, 3.909, 11.197], [6.756, 10.362, 6.722], [8.835, 9.25, 5.454], [4.516, 6.302, 10.897], [6.775, 8.345, 13.056], [10.26, 2.956, 9.095], [2.582, 0.539, 6.887], [6.294, 7.138, 6.944], [3.101, 8.685, 10.078], [7.734, 7.048, 6.264], [2.844, 4.921, 15.138], [8.359, 4.545, 10.117], [8.437, 5.398, 11.522], [8.848, 7.011, 11.572], [1.659, 4.919, 13.049], [2.088, 0.448, 11.017], [10.331, 5.324, 7.876], [3.273, 2.711, 10.461], [0.869, 4.951, 10.413], [8.711, 3.019, 9.603], [4.694, 5.432, 13.375], [3.7, 4.014, 6.196], [6.169, 8.92, 9.335], [6.837, 2.517, 17.563], [1.825, 7.408, 22.04], [5.322, 0.725, 23.567], [0.074, 1.038, 21.741], [5.321, 3.532, 23.505], [0.584, 4.384, 15.125], [8.826, 2.158, 22.034], [5.392, 1.181, 18.103], [8.559, 5.052, 19.884], [1.822, 0.725, 23.562], [3.5, 3.366, 19.359], [6.922, 7.567, 18.191], [5.326, 8.785, 23.513], [5.326, 7.409, 22.044], [5.152, 5.904, 16.061], [6.783, 10.148, 17.218], [3.576, 10.073, 23.139], [0.091, 1.617, 17.35], [0.076, 10.075, 23.137], [7.962, 6.119, 16.188], [3.574, 1.039, 21.747], [8.825, 5.972, 23.564], [5.32, 5.971, 23.567], [7.079, 8.817, 21.562], [9.785, 3.223, 15.996], [0.074, 6.291, 21.745], [7.286, 9.156, 19.321], [5.003, 7.6, 19.856], [1.823, 5.971, 23.56], [3.574, 6.292, 21.744], [1.821, 3.532, 23.5], [7.074, 6.293, 21.752], [10.334, 1.365, 15.11], [3.568, 3.561, 21.55], [0.072, 4.821, 23.129], [5.576, 10.225, 19.581], [0.074, 8.812, 21.559], [8.879, 4.134, 17.555], [0.114, 1.174, 19.325], [3.57, 4.822, 23.131], [5.323, 2.157, 22.038], [10.318, 7.092, 17.958], [3.355, 8.493, 14.812], [7.076, 10.075, 23.143], [5.396, 2.503, 19.849], [1.823, 2.157, 22.031], [2.83, 9.624, 16.341], [1.828, 8.783, 23.508], [8.823, 3.533, 23.503], [0.069, 3.563, 21.546], [3.558, 9.04, 19.452], [6.826, 4.171, 16.299], [0.121, 8.476, 19.416], [9.2, 10.044, 19.115], [7.072, 3.566, 21.552], [7.075, 1.042, 21.753], [8.826, 8.784, 23.516], [7.925, 8.508, 15.877], [1.774, 2.336, 19.842], [7.073, 4.822, 23.136], [7.475, 3.516, 19.392], [5.017, 6.533, 18.059], [1.942, 7.693, 19.942], [8.829, 0.726, 23.564], [8.52, 6.201, 18.315], [3.539, 7.992, 17.644], [6.44, 5.01, 18.271], [8.758, 7.679, 19.943], [3.948, 2.491, 17.726], [3.583, 8.815, 21.557], [8.804, 9.5, 12.924], [8.826, 7.411, 22.045], [7.198, 9.673, 16.003], [8.184, 7.222, 15.435], [3.102, 1.843, 13.064], [3.712, 10.461, 17.915], [10.101, 0.974, 12.89], [8.867, 2.123, 19.894], [3.457, 0.753, 13.852], [3.627, 8.853, 13.549], [3.274, 0.703, 15.181], [1.691, 4.737, 14.431], [8.147, 3.38, 15.048], [0.302, 0.752, 16.225], [6.908, 10.381, 14.818], [0.888, 10.042, 16.347], [3.592, 5.213, 18.69], [3.57, 7.926, 12.562], [1.383, 10.098, 19.291], [1.662, 5.934, 17.965]]}, "structure_after_r2SCAN": {"cell_angstrom": [10.5, 10.5, 29.0], "elements": "O O O O O Si O Si O O O O Si O Si O Si O Si O O O O Si O Si Si Si O Si O O O Si O Si Si O Si Si O O Si O O Si O Si O O O O O O O Si Si O O O O Si O O O O O O Si O O Si O Hf O O O O Hf Hf O O Hf O O Hf O O Hf O Hf O O O O O Hf O Hf O O O O O O O Hf O O O Hf Hf Hf O O Hf O Hf Hf O O O Hf Hf Hf O O O O O O Hf Hf Hf O O Hf O O O O O O Hf B B O O Ag O B B O B O B O O O O O Ag", "tags": "000101110101011001100000000101101110000000101101110011000101111110111101122221211211221121212222121122221221211221121212221111222112111211111212111111111111111111", "positions_angstrom": [[1.98, 3.914, 8.193], [7.871, 2.614, 8.31], [5.545, 5.747, 6.815], [5.559, 8.606, 10.755], [4.013, 0.08, 6.234], [2.439, 1.961, 11.555], [5.298, 3.702, 15.033], [0.685, 4.391, 11.891], [9.98, 6.447, 5.433], [6.644, 0.52, 12.112], [4.756, 4.007, 8.582], [8.945, 7.182, 14.062], [0.583, 4.335, 8.922], [7.27, 10.098, 9.675], [8.43, 7.935, 12.74], [0.914, 9.46, 9.172], [7.845, 2.907, 6.696], [1.023, 2.776, 11.801], [2.315, 10.082, 9.672], [8.814, 4.104, 6.174], [8.344, 1.584, 5.86], [6.611, 7.559, 8.492], [1.002, 4.284, 5.779], [5.262, 9.753, 6.851], [1.362, 9.98, 6.658], [8.335, 0.04, 6.382], [10.143, 5.045, 6.273], [5.382, 5.369, 11.832], [5.351, 8.254, 6.227], [4.479, 5.064, 14.79], [6.983, 5.592, 12.086], [2.798, 0.661, 8.486], [9.62, 4.621, 12.279], [6.947, 0.936, 10.569], [3.954, 10.145, 13.06], [9.176, 7.733, 6.071], [5.084, 4.227, 7.013], [10.095, 8.07, 7.368], [2.203, 3.553, 6.605], [0.196, 9.522, 7.723], [6.27, 3.27, 6.445], [4.989, 9.603, 8.438], [7.21, 9.946, 13.167], [9.394, 0.018, 7.638], [5.694, 1.73, 9.893], [4.78, 3.091, 9.944], [2.123, 1.965, 6.3], [4.133, 7.887, 11.012], [8.285, 1.894, 10.676], [5.408, 3.913, 11.161], [6.756, 10.362, 6.722], [8.835, 9.25, 5.454], [4.547, 6.32, 10.781], [6.837, 8.35, 13.0], [10.26, 2.956, 9.095], [2.582, 0.539, 6.887], [6.294, 7.138, 6.944], [3.11, 8.708, 10.043], [7.734, 7.048, 6.264], [2.879, 5.064, 15.057], [8.371, 4.56, 10.074], [8.459, 5.434, 11.465], [8.875, 7.041, 11.446], [1.688, 5.03, 12.972], [2.054, 0.484, 10.996], [10.331, 5.324, 7.876], [3.276, 2.728, 10.416], [0.881, 4.99, 10.379], [8.712, 3.029, 9.596], [4.685, 5.508, 13.249], [3.7, 4.014, 6.196], [6.18, 8.927, 9.324], [6.881, 2.641, 17.36], [1.893, 7.532, 21.833], [5.39, 0.848, 23.361], [0.142, 1.162, 21.535], [5.389, 3.656, 23.299], [0.612, 4.569, 15.049], [8.893, 2.281, 21.828], [5.45, 1.305, 17.93], [8.627, 5.173, 19.693], [1.89, 0.849, 23.356], [3.556, 3.48, 19.164], [6.971, 7.713, 18.01], [5.394, 8.909, 23.307], [5.394, 7.533, 21.838], [5.222, 6.035, 15.88], [6.918, 10.278, 17.075], [3.643, 10.197, 22.933], [0.097, 1.732, 17.151], [0.144, 10.199, 22.931], [8.012, 6.258, 16.011], [3.642, 1.163, 21.541], [8.893, 6.096, 23.358], [5.388, 6.095, 23.361], [7.146, 8.941, 21.356], [9.806, 3.348, 15.825], [0.142, 6.415, 21.539], [7.366, 9.288, 19.147], [5.065, 7.71, 19.666], [1.891, 6.095, 23.354], [3.642, 6.416, 21.538], [1.889, 3.656, 23.294], [7.142, 6.416, 21.546], [10.323, 1.507, 14.906], [3.636, 3.685, 21.344], [0.14, 4.945, 22.923], [5.645, 10.346, 19.404], [0.142, 8.936, 21.353], [8.912, 4.247, 17.366], [0.177, 1.288, 19.126], [3.638, 4.946, 22.925], [5.391, 2.281, 21.832], [10.378, 7.204, 17.748], [3.236, 8.537, 14.712], [7.144, 10.199, 22.937], [5.445, 2.619, 19.644], [1.891, 2.28, 21.825], [2.785, 9.702, 16.239], [1.896, 8.907, 23.302], [8.891, 3.657, 23.297], [0.137, 3.687, 21.34], [3.632, 9.152, 19.267], [6.871, 4.296, 16.119], [0.196, 8.583, 19.21], [9.279, 10.165, 18.958], [7.14, 3.69, 21.346], [7.142, 1.166, 21.547], [8.894, 8.908, 23.31], [8.118, 8.651, 15.757], [1.832, 2.438, 19.634], [7.14, 4.946, 22.93], [7.552, 3.641, 19.198], [5.087, 6.663, 17.881], [2.007, 7.813, 19.742], [8.897, 0.85, 23.358], [8.568, 6.334, 18.137], [3.566, 8.079, 17.468], [6.521, 5.149, 18.081], [8.829, 7.793, 19.733], [3.982, 2.581, 17.541], [3.651, 8.939, 21.351], [8.811, 9.57, 12.707], [8.894, 7.535, 21.838], [7.332, 9.777, 15.88], [8.322, 7.36, 15.297], [3.172, 1.862, 12.984], [3.822, 10.538, 17.706], [10.108, 0.983, 12.739], [8.937, 2.25, 19.684], [3.525, 0.765, 13.761], [3.592, 8.866, 13.467], [3.365, 0.738, 15.088], [1.725, 4.89, 14.359], [8.191, 3.552, 14.84], [0.284, 0.877, 16.02], [6.98, 10.443, 14.688], [0.849, 10.16, 16.114], [3.685, 5.32, 18.5], [3.559, 7.917, 12.496], [1.46, 10.197, 18.985], [1.77, 6.087, 17.679]]}, "run_times": ["melt and quench of 2 cells with the learned potential PET-MAD, 64 runs (162 atoms): 2,825 to 5,617 s each on 4 vCPUs (AMD EPYC, Intel Xeon).", "r²SCAN relaxation, 127 runs (162 atoms): 125 to 1,172 s each on 16 vCPUs (AMD EPYC, Intel Xeon).", "HSE06 single point, 4 runs (162 atoms): 470 to 717 s each on 16 vCPUs (AMD EPYC, Intel Xeon)."]}